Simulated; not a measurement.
{"title": "A matched pair for the selective deposition of SiO₂: SiH₂(NEt₂)₂, with no inhibitor, on W(110) and on Si₃N₄", "precursor": "SiH₂(NEt₂)₂ [bis(diethylamino)silane]", "series": ["Selective deposition: each precursor, with no inhibitor, on two surfaces. The first is bare W(110), and the second is amorphous Si₃N₄ with 4.3 NH₂ and 4.3 NH per nm²"], "method": "Plane-wave PAW DFT, on periodic slabs. Learned potentials quenched any glass and proposed the poses and paths, and r²SCAN+rVV10 refined the lowest, so it gives the structures, bond lengths and charges. The other functionals' energies are single points on those structures, with hybrids only where the slab has a gap. A lower pose or path may exist, and only a few sorts of first reaction were searched.", "known_errors": "Such calculations failed our test of whether they predict a measured selectivity. A kinetic rule, which we fixed beforehand, turned their energies into a call of growth on one surface, on the other, or with no selectivity. It was right for 22 of 50 published cases (44%), where always saying “no selectivity” is right for 25. Of the 25 selective cases it got 6 and had 3 backwards, and it called 9 of the other 25 selective. Where all the functionals agreed it was right for 19 of 38. On 24 further cases it got 11, as does that same guess. This tests the slabs, the energies and that rule together, and says nothing of any one energy's accuracy. The simpler comparisons of rates that are given here weren't tested themselves, and neither they nor the methods' agreement should be read as a forecast of whether or where a film grows. Each surface is one small, ideal patch, which is taken to stay as it is. A rate is that of the most reactive site that was found, however scarce, so a face with few such sites can seem as reactive as one with many. Steps, grain boundaries, dirt, later reactions, the precursor's decomposition in the gas and the growth of nuclei are left out, so a ratio of first steps' rates isn't a film's selectivity. This method's transition states missed our check against measurements: r²SCAN+rVV10 put 18 of 19, mostly of small molecules on silicon and metals, lower against the gas than experiments do, and was off by 0.38 eV on average (76% of their mean size, or 3.7 decades in a rate at 250 °C), and rev-vdW-DF2 by 0.30 eV (59%). A second check judged r²SCAN+rVV10's mean errors by pass marks that we fixed beforehand. Its measurements are mostly of small molecules, and its desorptions mostly of weakly bound ones, near 200 K. The 55 free-energy barriers to desorption from metals were 22% off, mostly too high, which passes, but is no better than guessing one value for all (rev-vdW-DF2 was 30% off, mostly too low, and misses). Without Au and Ag r²SCAN+rVV10's error is 32%, which would miss. The 31 on bare oxides and graphite were 18% off, which passes (rev-vdW-DF2 was 29% off, and misses). The 20 prefactors of desorption were 1.5 decades off, mostly too high, which only just passes, but is no better than guessing one value for all. The 16 free-energy barriers to a first reaction on metals were 26% off, mostly too low, which misses (rev-vdW-DF2 was 26% off, mostly too low, and misses). The 14 free-energy barriers to a layer's decomposition on metals were 51% off, mostly too high, which misses, and is no better than guessing one value for all (rev-vdW-DF2 was 50% off, and misses). The worst was four times too high, in a perfect layer that left its fragments no free site, and 3 more layers gave no value. The 10 chances that a precursor reacts at a collision were 4.2 decades off, too high in 8, which misses, and is no better than guessing one value for all (rev-vdW-DF2 was 4.0 decades off, too high in 8, and misses). About half of those references are our estimates from the dose that saturates a face, whereas the calculation is for its best site. The 12 chances that H₂ or CH₄ reacts at a collision with a metal were 1.6 decades off, too high in 12, which passes (rev-vdW-DF2 was 1.0 decades off, too high in 10, and passes). The 43 full layers' densities were 27% off, which misses. On metals the outcome was right for 42 of 43 molecules that react on heating, and 18 of 27 that leave whole, which misses. Another 5 of its slowest cases hadn't ended. No rate was checked for a precursor of Mo, Ru or Hf, on a native oxide, or for any precursor on a layer. The Si₃N₄ slab isn't in its lowest form. The values here count from the slab as it was prepared, unless they say otherwise.", "definitions": "Energies are electronic ones, in eV, with no zero-point term. A binding energy, a top and a reaction energy count from the surface and the molecule apart, and are negative where they lie lower. A reaction's top is its highest saddle, or what stands in for one, and its products may lie higher still. Its barrier is that top above the whole molecule's bound state, as it's given. No barrier was searched between that state and the gas or a path's start, so the desorption barrier is taken as the binding's size. A reaction's values are those of the site where its path was followed, and its product may lie lower at another. A table of the fastest reaction's rates takes each method's own fastest at each temperature. A star marks what is bound to the surface, and ·H a molecule or ligand that has taken up a hydrogen.", "rates": {"about": "Rates are by transition-state theory, from each named method's energies on r²SCAN+rVV10's structures, with a value for each temperature. The spread is the range of the methods' logarithms. rev-vdW-DF2 and optB88-vdW are close kin, so their agreement shows little. Gases are ideal, with their translation, rigid rotation, symmetry number and spin. Calculated vibrations are r²SCAN+rVV10's harmonic ones, of the whole molecule and of the surface's light atoms that it engages. A small imaginary one counts as real, and any under 50 cm⁻¹ is raised to that. Estimated vibrations come from a rule of ours, which turns a gas's rigid motions into soft vibrations and is fitted to calculated ones, so their prefactors are only typical ones. On 919 calculated states, most of them outside that fit, it misses the free energy's thermal part by 12% on average (about 13-fold in a rate at 280 °C), and by far more with bulky ligands, so it's shifted to match a like calculated state where there is one. Every site is taken to cover 0.2 nm², to match the calculated one, to ignore its neighbours and to trap each molecule that strikes it while it's empty. Desorption follows from that by detailed balance. “At once” marks a constant over kT/h, about 10¹³ s⁻¹, where this theory fails and no spread is given. A reaction's rate is how fast an unreacted site is converted for good, if that were its only reaction. A product can fall back until its by-product leaves, or until a further step uses it up, which is assumed to take a second. Only the time that a site spends unreacted is counted, so a rate can exceed that step's. An H atom that splits off an arriving molecule on a metal is assumed not to return. The rate includes the wait for a molecule, so it can't exceed the collisions, and methods that all reach that limit may still differ on the barrier. Tunnelling, other conformers and a weakly bound molecule's free gliding are left out, so the spread isn't the whole error. These are single steps on an ideal face, and not rates of growth.", "celsius": [150, 250, 350], "pressures_Pa": {"precursor": 10}}, "surfaces": {"W(110)": {"is": "bare W(110)", "work_function_eV": {"r²SCAN+rVV10": 4.99}}, "Si₃N₄": {"is": "amorphous Si₃N₄ with 4.3 NH₂ and 4.3 NH per nm²", "note": "This is one patch of 1.2 nm² of one glass, whose sites differ from each other and from other patches'. Its top has tetrahedra that share an edge, which may be unusually reactive.", "slab's_band_edges_from_the_vacuum_eV": {"r²SCAN+rVV10": {"highest_filled": -4.53, "lowest_empty": -0.76}, "HSE06-D3(BJ)": {"highest_filled": -5.15, "lowest_empty": -0.75}}}}, "precursor_on_the_clean_surfaces": {"W(110)": {"cell": "1.13 nm², 64 atoms before the gas, 3×3 k-points and 510 eV", "doubts": ["Some of these results are doubtful; see the notes after them."], "whole_molecule": {"held_by": "3 bonds between its Si and the face's W, 2 bonds between its H and the face's W and 1 bond between its N and the face's W", "shortest_distances_Å": {"its Si to the face's W": 2.54, "its H to the face's W": 1.81, "its N to the face's W": 2.34}, "its_most_stretched_bond": "Si–H, by 14%", "bader_charge_of_the_bound_molecule_e": -0.63, "binding_energy_eV": {"r²SCAN+rVV10": -4.07, "rev-vdW-DF2": -3.5, "optB88-vdW": -3.4, "spread": "0.67 eV (16%)"}, "vibrations": "calculated", "desorption": {"log10_prefactor_per_second_at_250_C": 20.8, "log10_rate_constant_per_second": {"r²SCAN+rVV10": [-27.4, -18.1, -11.9], "rev-vdW-DF2": [-20.7, -12.7, -7.4], "optB88-vdW": [-19.5, -11.8, -6.6], "spread": [7.9, 6.3, 5.3]}}}, "fastest_reaction_by_r²SCAN+rVV10_at_250_C": {"equation": "SiH₂(NEt₂)₂ → SiH(NEt₂)₂* + H*", "doubts": ["Some of these results are doubtful; see the notes after them."], "sort": "scission of its Si–H bond", "lengths_at_its_top_Å": {"Si–H, parting": 2.05}, "bader_charge_of_the_gas's_atoms_at_its_end_e": -0.93, "barrier_eV": {"r²SCAN+rVV10": 0.11, "rev-vdW-DF2": 0.1, "optB88-vdW": 0.11, "spread": "0.01 eV (9%)"}, "top_eV": {"r²SCAN+rVV10": -3.96, "rev-vdW-DF2": -3.4, "optB88-vdW": -3.29, "spread": "0.67 eV (17%)"}, "reaction_energy_eV": {"r²SCAN+rVV10": -4.32, "rev-vdW-DF2": -3.73, "optB88-vdW": -3.62, "spread": "0.70 eV (16%)"}, "vibrations": "calculated", "log10_prefactor_per_second_at_250_C": 13.4, "notes_on_the_results": {"doubts": ["By r²SCAN+rVV10 at 250 °C its H could return within a second, so its rate holds only if that H is carried off."]}}, "log10_rate_of_the_fastest_reaction_per_site_per_second": {"r²SCAN+rVV10": [4.3, 4.2, 4.2], "rev-vdW-DF2": [4.3, 4.2, 4.2], "optB88-vdW": [4.3, 4.2, 4.2], "spread": [0.0, 0.0, 0.0]}, "other_reactions": [{"equation": "SiH₂(NEt₂)₂ → SiH₂(NEt₂)* + NEt₂*", "doubts": ["Some of these results are doubtful; see the notes after them."], "r²SCAN+rVV10": {"top_eV": -3.66, "reaction_energy_eV": -3.79}, "notes_on_the_results": {"doubts": ["At 250 °C its product mostly falls back.", "On its path the molecule comes near its periodic image, so the values include that contact."]}}], "notes_on_the_results": {"doubts": ["The bound molecule comes within 2.5 Å of its periodic image, so its energy includes that contact."]}}, "Si₃N₄": {"cell": "2.33 nm², 210 atoms before the gas, 1×1 k-points and 510 eV", "whole_molecule": {"held_by": "1 hydrogen bond between its N and the face's H", "shortest_distances_Å": {"its N to the face's H": 2.17}, "bader_charge_of_the_bound_molecule_e": 0.0, "binding_energy_eV": {"r²SCAN+rVV10": -0.91, "rev-vdW-DF2": -0.81, "optB88-vdW": -1.12, "HSE06-D3(BJ)": -1.01, "ωB97M-V": -1.02, "spread": "0.31 eV (34%)"}, "vibrations": "calculated", "desorption": {"log10_prefactor_per_second_at_250_C": 18.9, "log10_rate_constant_per_second": {"r²SCAN+rVV10": [9.3, 11.2, 12.4], "rev-vdW-DF2": [10.6, 12.2, "at once"], "optB88-vdW": [6.8, 9.1, 10.7], "HSE06-D3(BJ)": [8.1, 10.2, 11.6], "ωB97M-V": [8.0, 10.1, 11.5], "spread": [3.8, 3.1, null]}}}, "fastest_reaction_by_r²SCAN+rVV10_at_250_C": {"equation": "N–H* + SiH₂(NEt₂)₂ → N–SiH₂(NEt₂)* + HNEt₂", "sort": "exchange of its NEt₂ with the face's N–H", "lengths_at_its_top_Å": {"N–H, parting": 1.31, "H–N, forming": 1.34, "Si–N, forming": 1.91}, "barrier_eV": {"r²SCAN+rVV10": 1.36, "rev-vdW-DF2": 1.3, "optB88-vdW": 1.44, "HSE06-D3(BJ)": 1.34, "ωB97M-V": 1.55, "spread": "0.25 eV (18%)"}, "top_eV": {"r²SCAN+rVV10": 0.45, "rev-vdW-DF2": 0.5, "optB88-vdW": 0.32, "HSE06-D3(BJ)": 0.33, "ωB97M-V": 0.53, "spread": "0.21 eV (47%)"}, "reaction_energy_with_the_by_product_in_the_gas_eV": {"r²SCAN+rVV10": -0.56, "rev-vdW-DF2": -0.51, "optB88-vdW": -0.61, "HSE06-D3(BJ)": -0.7, "ωB97M-V": -0.61, "spread": "0.19 eV (34%)"}, "desorption_barrier_of_the_by_product_eV": {"r²SCAN+rVV10": 0.33, "rev-vdW-DF2": 0.3, "optB88-vdW": 0.44, "HSE06-D3(BJ)": 0.39, "ωB97M-V": 0.36, "spread": "0.14 eV (42%)"}, "vibrations": "calculated", "log10_prefactor_per_second_at_250_C": 11.5}, "log10_rate_of_the_fastest_reaction_per_site_per_second": {"r²SCAN+rVV10": [-8.7, -7.7, -7.0], "rev-vdW-DF2": [-9.3, -8.1, -7.4], "optB88-vdW": [-7.1, -6.4, -5.9], "HSE06-D3(BJ)": [-7.0, -6.2, -5.6], "ωB97M-V": [-9.7, -8.5, -7.6], "spread": [2.7, 2.3, 2.0]}, "other_reactions": [{"equation": "N–H* + SiH₂(NEt₂)₂ → N–SiH(NEt₂)₂* + H₂", "r²SCAN+rVV10": {"top_eV": 0.57, "reaction_energy_with_the_by_product_in_the_gas_eV": -0.86, "the_same_with_the_product_settled_to_a_lower_form_which_the_rates_do_not_use_eV": -1.39}}]}}, "comparison": {"about": "These are calculated steps on ideal slabs, and no forecast of whether or where a film grows, even where the methods agree. A rule that we built on such steps called 22 of 50 published cases of selective deposition rightly (44%), where always saying “no selectivity” gets 25. What follows comes from the same states as the rates above. The precursor's uptake is how often an empty site gains it for at least a second. Where the bound molecule stays that long, every collision is assumed to count, less any that a calculated saddle before that state turns back. Otherwise it's the collisions times the chance of its likeliest reaction that leaves its central atom there. It has a range where a product can fall back or carry that atom off, or where the whole molecule, if it ignored its neighbours, would fill most sites but leaves within a second, as the further step that uses that state up takes a second or no time. Where r²SCAN+rVV10 has a by-product leave within that second, its calculated exit is the further step, and gives no range.", "log10_of_the_precursor's_uptake_on_W(110)_over_that_on_Si₃N₄": {"r²SCAN+rVV10": [13.0, 11.9, 11.2], "rev-vdW-DF2": [13.5, 12.4, 11.6], "optB88-vdW": [11.4, 10.7, 10.1], "spread": [2.1, 1.7, 1.5]}, "at_250_C": "By r²SCAN+rVV10, on W(110) the precursor binds by 4.1 eV and stays, and is assumed to be taken up at every collision, which is an upper limit, as any barrier on its way in is left out. On Si₃N₄ the precursor is taken up by reacting (N–H* + SiH₂(NEt₂)₂ → N–SiH₂(NEt₂)* + HNEt₂), at about 10^-8 s⁻¹. Its calculated uptake is at least tenfold faster on W(110) by all 3 methods."}, "run_times": {"about": "Measured hours of all the calculations that this pair draws on, most of which other records share. A card is a GPU.", "programs": ["dft", "dft", "PET-MAD-S 1.6.0", "dft-python", "simple-dftd3 1.7"], "r²SCAN+rVV10": {"core_hours": 735.32}, "rev-vdW-DF2": {"core_hours": 33.44}, "optB88-vdW": {"core_hours": 29.67}, "HSE06-D3(BJ)": {"core_hours": 71.68}, "ωB97M-V": {"core_hours": 122.91, "card_hours": 0.01}, "searches, and other runs": {"core_hours": 311.31, "card_hours": 0.11}}}